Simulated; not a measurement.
{"material": "amorphous ZrO₂", "defect": "Pb in place of Zr", "method": "These results are calculated by density functional theory, in the hybrid HSE06 unless a key names another functional. The film is modelled by 6 periodic cells, with no surface, which were chosen from 12 for a low energy and a wide gap. First the learned potential PET-MAD-S 1.6 quenched them from the melt at about 70 K/ps, with springs to keep hot anions from pairing. r²SCAN then aged each by keeping whichever of over 100 local disturbances lowered it, and r²SCAN+rVV10 relaxed it to zero stress. Plain r²SCAN then relaxed its atoms once more. Each site is a random Zr atom of a cell. The film only relaxes about the defect, and isn't melted or annealed with it, so an impurity that was there during growth may be bonded otherwise. Our plane-wave PAW DFT code relaxed each charge at fixed volume and spin, first in r²SCAN (500 eV) from distorted starts and from the neighbouring charges' structures, and then in HSE06 (450 eV) from the best of those, at Γ. Spin–orbit coupling and zero-point motion are left out. Charged cells have Kumagai and Oba's correction, and vertical levels that of Gake et al., both in our own code, with the film's dielectric constants from perturbation theory in r²SCAN, at Γ in one to three of its cells.", "known_error": "In our tests, mostly on vacancies, H and main-group guests in oxides and nitrides, a site's thermodynamic level in HSE06 moved by 0.05 eV in VASP at the same structures (root mean square), by 0.2 in a cell four times as large, and by 0.2 with 60% more starts, which moved a mean of six sites by 0.1. Most hardly moved, and a few by 1 eV or more. Those starts moved HSE06's vertical levels by 0.4 eV, and formation energies in both HSE06 and r²SCAN by 0.2, apart from two sites in Si₃N₄. Where we compared them, HSE06's gaps of such cells lay from about 1.5 eV under measured ones (SiO₂ and AlN) to about 1 over (Nb₂O₅), so whether a level near an edge is in a real film's gap isn't settled.", "check_against_measurements": "In HSE06, eleven vertical levels in amorphous oxides were 0.9 eV from measured absorption, photoemission and detrapping energies (root mean square), which misses our bar of 0.6, though an absorption also has the attraction that these leave out. The error in a change was 1.2 eV, against 2.1 for predicting none. HSE06's thermodynamic levels in two silicate glasses failed against redox potentials in melts: under 80% of pairs were in order, and changes were worse than predicting none. A melt compensates each charge and these cells don't, and the errors follow the defect's charge, by about 1 eV for each unit.", "definitions": "A level is the Fermi level at which two relaxed charges are equal in energy, whatever barrier lies between them. A vertical level keeps the atoms of its first charge, and has no attraction between electron and hole. Each method's edges are its own highest filled and lowest empty levels of the same cell with nothing added. They can be tail states, and they and the film's own traps can lie on the miscoordinated atoms that a fast quench leaves. U is the level at which a charge gains an electron less that at which it loses one. It is given only at sites where every carrier is on or beside the defect, and the spin on the Pb changes in both steps with no bond between anions made or broken, so its mean needn't be the difference of the mean levels. A carrier counts as spread if under about half of it lies in a sphere of 15 atoms' volume. So small a cell can't hold a shallow, hydrogen-like state. A state with no unpaired electron is spin-restricted. Each method has its own state of each charge, which is the lowest that it found, except that one with a spread carrier has to be 0.7 eV lower to count, and one with a carrier trapped elsewhere 0.5 eV. Charges that weren't tried can be lower, as the film itself can trap further carriers. A bond is any contact within 0.45 Å of the covalent radii's sum that no third atom bridges at over 80°. Formation energies have the Fermi level at the method's own valence edge, and exchange atoms with fcc Pb and ω-Zr. They leave out what the glass itself gained, where undoing the defect shows a gain. If the Pb held all the change, its formal valence would be the charge plus 4. An atom's spin or share is that in its Voronoi cell.", "charges_tried": ["+1", "0", "−1", "−2"], "site": "3 of 6", "place_angstrom": [4.59, 8.38, 1.72], "bonds_of_the_Zr_that_was_there_in_r2scan": "O at 2.05, O at 2.07, O at 2.09, O at 2.13, O at 2.18, O at 2.29, O at 2.33 Å", "the_host_cells_atoms_by_number_of_bonds_in_r2scan": {"O": {"2": 2, "3": 44, "4": 26}, "Zr": {"5": 1, "6": 14, "7": 17, "8": 4}}, "structure_before_relaxing_made_from_the_r2scan_host": {"lattice_angstrom": [[10.934, -0.122, 0.162], [-0.114, 11.28, 0.072], [0.161, 0.07, 10.862]], "positions_angstrom": {"O1": [3.13, 9.31, 3.2], "O2": [2.6, 5.38, 9.8], "O3": [5.47, 4.79, 5.38], "O4": [10.8, 6.61, 10.31], "O5": [4.55, 7.03, 3.26], "O6": [2.62, 10.76, 8.12], "O7": [4.6, 0.75, 9.43], "O8": [3.43, 4.46, 2.07], "O9": [6.38, 7.21, 7.99], "O10": [10.29, 1.44, 11.53], "O11": [7.09, 6.42, 3.68], "O12": [6.81, 1.28, 4.74], "O13": [9.45, -0.11, 6.65], "O14": [0.7, 9.49, 3.93], "O15": [7.52, 9.7, 7.96], "O16": [8.4, 7.69, 9.93], "O17": [2.09, 2.19, 8.44], "O18": [2.09, 0.56, 2.9], "O19": [9.95, 2.79, 7.47], "O20": [8.09, 10.7, 4.19], "O21": [4.83, 9.09, 8.9], "O22": [7.8, 10.85, 10.19], "O23": [1.36, 7.56, 6.01], "O24": [4.35, 2.72, 0.36], "O25": [3.5, 4.63, 7.32], "O26": [9.49, 7.07, 3.08], "O27": [10.01, 9.75, 10.71], "O28": [7.24, 2.45, 10.12], "O29": [2.85, 8.97, 0.73], "O30": [9.56, 6.37, 6.43], "O31": [8.59, 5.69, 1.14], "O32": [11.3, 3.45, 9.98], "O33": [6.01, 9.33, 2.89], "O34": [0.92, 5.54, 1.14], "O35": [10.4, 11.09, 2.65], "O36": [4.42, 11.37, 4.52], "O37": [10.81, 5.21, 4.39], "O38": [1.76, 3.09, 3.58], "O39": [4.76, 0.81, 1.92], "O40": [8.69, 3.93, 5.16], "O41": [4.44, 7.04, 6.27], "O42": [0.84, 10.7, 6.16], "O43": [-0.87, 3.77, 2.12], "O44": [10.79, 1.36, 4.8], "O45": [3.03, 5.32, 4.55], "O46": [4.48, 3.01, 3.83], "O47": [6.97, 3.86, 3.37], "O48": [7.43, 1.69, 7.17], "O49": [7.08, 4.29, 7.31], "O50": [3.61, 6.7, 0.73], "O51": [1.58, 7.08, 3.39], "O52": [0.49, 8.33, 1.2], "O53": [8.52, -2.15, 1.88], "O54": [2.6, 1.38, 5.91], "O55": [9.32, 8.7, 5.12], "O56": [7.27, 0.68, 1.59], "O57": [3.28, 9.25, 5.98], "O58": [-0.09, 0.63, 8.6], "O59": [2.0, -0.06, 10.96], "O60": [5.85, 5.12, 1.22], "O61": [8.75, 4.98, 9.45], "O62": [4.89, 2.57, 6.55], "O63": [2.16, 8.43, 9.18], "O64": [5.61, 5.13, 9.49], "O65": [1.75, 2.48, 11.95], "O66": [5.15, 10.12, 0.27], "O67": [11.18, 5.35, 8.0], "O68": [6.61, 9.12, 5.47], "O69": [5.36, 10.92, 7.0], "O70": [6.27, 7.72, 11.27], "O71": [10.48, 8.63, 8.12], "O72": [1.26, 3.57, 6.27], "Zr73": [6.75, 3.14, 5.47], "Zr74": [9.7, 6.71, 8.46], "Zr75": [10.09, 10.6, 4.74], "Zr76": [8.11, 3.04, 8.47], "Zr77": [9.52, 7.8, 0.93], "Zr78": [0.22, 1.96, 2.57], "Zr79": [1.01, 1.56, 10.16], "Zr80": [1.61, 5.07, 3.0], "Zr81": [6.15, 0.06, 3.25], "Zr82": [8.96, -0.27, 1.03], "Zr83": [0.53, 1.47, 6.7], "Zr84": [10.26, 4.59, 0.39], "Zr85": [1.49, 9.95, 1.99], "Zr86": [1.77, 4.26, 8.33], "Zr87": [3.31, 3.48, 5.48], "Zr88": [4.24, 4.82, 10.97], "Zr89": [5.41, 5.53, 7.36], "Zr90": [6.99, 5.89, -0.26], "Zr91": [7.69, 8.39, 3.82], "Zr92": [8.64, 5.02, 3.35], "Zr93": [4.13, 0.97, 7.46], "Zr94": [3.44, 10.21, 9.93], "Zr95": [5.26, 5.06, 3.3], "Zr96": [5.36, 8.72, 6.94], "Zr97": [3.38, 2.28, 2.22], "Zr98": [1.96, 7.23, 10.82], "Zr99": [10.34, 4.45, 6.24], "Zr100": [7.32, 11.15, 6.26], "Zr101": [2.62, 10.86, 4.73], "Zr102": [10.79, 7.36, 4.73], "Zr103": [9.37, 10.25, 8.75], "Zr104": [3.12, 7.51, 4.69], "Zr105": [1.57, 9.12, 7.35], "Zr106": [6.62, 9.15, 9.83], "Zr107": [5.93, 1.19, 10.98], "Pb108": [4.59, 8.38, 1.72]}}, "gap_in_hse06_ev": 5.15, "gap_in_r2scan_ev": 3.99, "levels": [{"charges": "+1/0", "above_valence_edge_in_hse06_ev": 1.04, "below_conduction_edge_in_hse06_ev": 4.11, "above_valence_edge_in_r2scan_ev": 0.32, "notes_on_hse06": ["Here a carrier lies mainly on the film's atoms beyond the defect's first neighbours at charge +1, in a trap that the film has anyway or that the defect made."]}, {"charges": "0/−1", "above_valence_edge_in_hse06_ev": 3.08, "below_conduction_edge_in_hse06_ev": 2.07, "above_valence_edge_in_r2scan_ev": 2.34}, {"charges": "−1/−2", "above_valence_edge_in_hse06_ev": 2.52, "below_conduction_edge_in_hse06_ev": 2.63, "above_valence_edge_in_r2scan_ev": 1.98}, {"charges": "0/−2", "above_valence_edge_in_hse06_ev": 2.8, "below_conduction_edge_in_hse06_ev": 2.35, "above_valence_edge_in_r2scan_ev": 2.16}], "vertical_levels": [{"from_charge": "0", "to_charge": "−1", "above_valence_edge_in_hse06_ev": 4.2, "below_conduction_edge_in_hse06_ev": 0.95}, {"from_charge": "−1", "to_charge": "0", "above_valence_edge_in_hse06_ev": 1.97, "below_conduction_edge_in_hse06_ev": 3.18}, {"from_charge": "−1", "to_charge": "−2", "above_valence_edge_in_hse06_ev": 3.77, "below_conduction_edge_in_hse06_ev": 1.37}, {"from_charge": "−2", "to_charge": "−1", "above_valence_edge_in_hse06_ev": 1.09, "below_conduction_edge_in_hse06_ev": 4.05}], "u_by_charge_in_hse06_ev": {"−1": -0.55}, "states_in_hse06": [{"charge": "+1", "unpaired_electrons": 1, "carriers": "some trapped elsewhere in the film", "lowest_of_the_charges_tried_at_fermi_levels": "below 1.04 eV", "formation_energy_in_r2scan_ev": 8.39, "correction_included_in_hse06_ev": 0.08, "bonds_of_the_added_Pb": "O at 2.09, O at 2.09, O at 2.12, O at 2.15, O at 2.22, O at 2.43, O at 2.46 Å", "atoms_with_most_spin": [{"atom": "O36", "spin": 0.79, "from_the_added_atom_angstrom": 3.8, "bonds": "Zr at 2.05, Zr at 2.11 Å"}, {"atom": "O1", "spin": 0.15, "from_the_added_atom_angstrom": 2.4, "bonds": "Zr at 2.17, Zr at 2.18, Zr at 2.36, Pb at 2.43 Å"}], "other_minima": [{"uncorrected_energy_over_this_in_hse06_ev": 0.21, "unpaired_electrons": 1}, {"uncorrected_energy_over_this_in_hse06_ev": 0.63, "unpaired_electrons": 1, "carriers": "on or beside the defect"}], "unpaired_electrons_tried_in_either_method": [1], "starts": {"HSE06": 3, "r²SCAN": 8}, "largest_force_ev_per_angstrom": 0.013, "relaxed_positions_of_atoms_that_moved_over_0.15_angstrom": {"O12": [6.58, 1.24, 4.74], "O36": [4.43, 11.03, 4.4], "Zr81": [6.27, 0.08, 3.15], "Zr101": [2.43, 10.83, 4.77]}}, {"charge": "0", "unpaired_electrons": 0, "lowest_of_the_charges_tried_at_fermi_levels": "above 1.04 eV and below 2.80 eV", "formation_energy_in_r2scan_ev": 8.71, "bonds_of_the_added_Pb": "O at 2.09, O at 2.10, O at 2.13, O at 2.16, O at 2.22, O at 2.37, O at 2.47 Å", "unpaired_electrons_tried_in_either_method": [0], "starts": {"HSE06": 1, "r²SCAN": 8}, "largest_force_ev_per_angstrom": 0.044}, {"charge": "−1", "unpaired_electrons": 1, "carriers": "on or beside the defect", "formation_energy_in_r2scan_ev": 11.05, "correction_included_in_hse06_ev": 0.05, "bonds_of_the_added_Pb": "O at 2.19, O at 2.21, O at 2.27, O at 2.28, O at 2.31, O at 2.44 Å", "atoms_with_most_spin": [{"atom": "Pb108", "spin": 0.33}, {"atom": "O33", "spin": 0.14, "from_the_added_atom_angstrom": 2.2, "bonds": "Zr at 2.00, Zr at 2.08, Pb at 2.21 Å"}], "unpaired_electrons_tried_in_either_method": [1], "starts": {"HSE06": 1, "r²SCAN": 12}, "largest_force_ev_per_angstrom": 0.017, "relaxed_positions_of_atoms_that_moved_over_0.15_angstrom": {"O5": [4.55, 6.95, 3.45], "O33": [6.11, 9.45, 3.03], "O66": [5.21, 10.3, 0.1], "O70": [6.38, 7.72, 11.12]}}, {"charge": "−2", "unpaired_electrons": 0, "carriers": "on or beside the defect", "lowest_of_the_charges_tried_at_fermi_levels": "above 2.80 eV", "formation_energy_in_r2scan_ev": 13.03, "correction_included_in_hse06_ev": 0.22, "bonds_of_the_added_Pb": "O at 2.29, O at 2.30, O at 2.35, O at 2.38, O at 2.54 Å", "other_minima": [{"uncorrected_energy_over_this_in_hse06_ev": 0.19, "unpaired_electrons": 0}], "unpaired_electrons_tried_in_either_method": [0, 2], "starts": {"HSE06": 2, "r²SCAN": 19}, "largest_force_ev_per_angstrom": 0.007, "relaxed_positions_of_atoms_that_moved_over_0.15_angstrom": {"O1": [3.31, 9.05, 3.48], "O4": [10.71, 6.64, 10.43], "O5": [4.84, 6.87, 3.58], "O7": [4.56, 0.83, 9.27], "O11": [7.59, 6.56, 3.84], "O13": [9.55, -0.26, 6.69], "O14": [0.79, 9.64, 3.54], "O15": [7.5, 9.91, 8.08], "O16": [8.87, 8.34, 9.61], "O17": [1.91, 2.29, 8.42], "O18": [2.03, 0.49, 2.69], "O19": [10.06, 2.96, 7.49], "O20": [8.2, 10.7, 4.44], "O22": [8.12, 10.7, 10.32], "O23": [1.32, 7.75, 5.57], "O26": [9.68, 6.58, 2.27], "O27": [10.48, 9.99, 11.11], "O29": [2.62, 9.13, 0.64], "O30": [9.11, 6.11, 6.77], "O31": [8.35, 4.66, 1.23], "O32": [11.24, 3.62, 10.01], "O33": [6.11, 9.64, 3.22], "O34": [1.11, 5.48, 1.08], "O35": [10.24, 11.23, 2.75], "O36": [4.22, 11.56, 4.43], "O37": [10.79, 5.51, 4.39], "O38": [1.83, 2.95, 3.63], "O39": [4.67, 0.72, 1.78], "O41": [4.38, 6.97, 6.44], "O42": [0.96, 10.62, 5.98], "O43": [-0.47, 3.87, 2.36], "O47": [6.89, 3.92, 3.51], "O48": [7.62, 1.71, 7.16], "O50": [3.57, 6.69, 0.58], "O51": [1.92, 6.89, 3.12], "O52": [0.44, 8.24, 1.42], "O53": [8.61, -2.07, 1.99], "O55": [9.59, 8.52, 4.71], "O56": [7.19, 0.85, 1.62], "O57": [3.41, 9.2, 6.02], "O59": [2.09, 0.18, 10.71], "O60": [5.65, 5.11, 1.33], "O66": [5.37, 10.33, -0.03], "O67": [11.32, 5.63, 7.86], "O68": [6.85, 8.96, 5.75], "O69": [5.4, 10.85, 6.86], "O70": [7.27, 7.46, 11.14], "O71": [10.63, 8.67, 7.94], "Zr77": [9.43, 8.04, 0.74], "Zr79": [0.92, 1.74, 10.14], "Zr80": [1.53, 4.89, 2.97], "Zr81": [6.02, 0.28, 3.27], "Zr82": [8.88, -0.1, 1.15], "Zr84": [10.28, 4.72, 0.53], "Zr85": [1.06, 10.21, 1.46], "Zr88": [4.07, 4.83, 10.96], "Zr90": [6.99, 5.45, -0.07], "Zr91": [7.65, 8.55, 3.99], "Zr93": [4.12, 0.86, 7.3], "Zr95": [5.08, 4.91, 3.34], "Zr99": [10.33, 4.65, 6.19], "Zr101": [2.59, 10.58, 4.48], "Zr102": [11.05, 7.52, 3.69], "Zr104": [3.21, 7.37, 4.73], "Zr105": [1.65, 9.01, 7.2], "Zr106": [6.76, 9.09, 9.8], "Pb108": [4.73, 8.35, 1.82]}}]}